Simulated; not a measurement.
{"formula": "Na3NdEr2Se6", "space_group": "C2/m", "property": "relaxed structure and formation energy", "method": {"name": "r²SCAN+rVV10", "program": "our DFT code"}, "notes": ["A learned potential took the relaxation's first steps, and DFT finished it. No distortion of lower symmetry was looked for, except any that an order of spins or orbitals brings, so the crystal may be unstable against one.", "The hull is built from a list of measured and predicted phases of these elements, in the same method. Most of those were relaxed by a learned potential and then loosely by DFT, which in a few left the potential's cell as it was.", "A label such as Na1 counts that element's sites, in the structure's order.", "The formation energy is relative to bcc Na, double hcp Nd, hcp Er (taken without spin, though weak 5d moments would lower that metal by about 20 meV per atom in r²SCAN with 4f frozen) and trigonal Se.", "Our list of phases has no other structure of this formula, so none was compared.", "Nd and Er are calculated as trivalent, with their 4f electrons held in the core, so those moments and levels are left out. Their PAW files are pslibrary's, regenerated with an added f projector that was set by agreement with VASP.", "Holding 4f in the core leaves false steps in formation energy from one lanthanide to the next. The energy above the hull mostly cancels these steps. A frozen 4f shell overstates the lanthanides' contraction. In our r²SCAN tests against measured cells, insulators' volumes were typically 2% too large with Pr or Nd and 1 to 2% too small with Dy to Tm, against 0.5% too large with Y, La or Lu.", "The gap in r²SCAN+rVV10 is usually too narrow, but the 4f levels that are left out, above all Pr's and Tb's, can really lie inside a wide gap, and make the real one narrower still."], "structure": {"cell": {"a": 7.148, "b": 12.384, "c": 7.272, "beta": 109.17}, "sites": [["Na", "2a", 0, 0, 0], ["Na", "4g", 0, 0.3354, 0], ["Nd", "2d", 0, 0.5, 0.5], ["Er", "4h", 0, 0.167, 0.5], ["Se", "4i", 0.2341, 0, 0.7341], ["Se", "8j", 0.25, 0.3281, 0.7336]], "relaxed_in": "r²SCAN+rVV10", "before_relaxation": {"source": "a calculated one from the Alexandria database", "space_group": "C2/m", "cell": {"a": 7.223, "b": 12.514, "c": 7.416, "beta": 108.98}, "sites": [["Na", "2a", 0, 0, 0], ["Na", "4g", 0, 0.3349, 0], ["Nd", "2d", 0, 0.5, 0.5], ["Er", "4h", 0, 0.167, 0.5], ["Se", "4i", 0.2335, 0, 0.7307], ["Se", "8j", 0.2485, 0.3284, 0.7301]]}}, "values": {"formation_energy_eV_per_atom": -1.976, "energy_above_hull_meV_per_atom": 5, "band_gap_eV": 2.16, "gap_is_direct": false, "least_direct_gap_eV": 2.61, "density_g_per_cm3": 5.58, "volume_Å3_per_atom": 25.34, "magnetic_order_without_4f_moments": "none", "dimensions_of_bonding": 3, "is_polar": false, "nearest_neighbours_Å": {"Er–Se": 2.84, "Na–Se": 2.94, "Nd–Se": 2.94}, "neighbours": {"Na1": "6 Se (2 at 2.94 and 4 at 3.03 Å) [NaSe₆ octahedron, angles 86 to 94°]", "Na2": "6 Se (2 at 2.96, 2 at 3.02 and 2 at 3.04 Å) [NaSe₆ octahedron, angles 85 to 95°]", "Nd": "6 Se at 2.94 Å [NdSe₆ octahedron]", "Er": "6 Se (4 at 2.84 and 2 at 2.85 Å) [ErSe₆ octahedron]", "Se1": "2 Er at 2.85 Å, 1 Nd at 2.94 Å and 3 Na (1 at 2.94 and 2 at 3.02 Å)", "Se2": "2 Er at 2.84 Å, 1 Nd at 2.94 Å and 3 Na (1 at 2.96, 1 at 3.03 and 1 at 3.04 Å)"}, "lowest_mixture_of_other_formulas": [{"formula": "NaErSe2", "space_group": "R-3m", "share_of_atoms": 0.667, "formation_energy_eV_per_atom": -1.991, "structure_is_from": "the Materials Project"}, {"formula": "NaNdSe2", "space_group": "R-3m", "share_of_atoms": 0.333, "formation_energy_eV_per_atom": -1.959, "structure_is_from": "the Materials Project"}], "energy_above_that_mixture_meV_per_atom": 5}, "notes_on_the_results": {"notes": ["Through its 6 Se, each Na shares edges with 6 Na, 2 Nd and 4 Er, and corners with 2 Nd and 4 Er. Through its 6 Se, Nd shares edges with 6 Na and 6 Er, and corners with 6 Na. Through its 6 Se, Er shares edges with 6 Na, 3 Nd and 3 Er, and corners with 6 Na.", "No moments survive from a start with parallel spins.", "The band gap is indirect, from Γ to the zone-boundary point k = (0.5, 0.5, −0.5). The least direct gap lies at the zone-boundary point k = (0.5, 0.5, −0.5). Here k is in the reciprocal axes of the conventional cell."], "on_the_method": {"known_error": "On compounds with a large volume per atom in our tests, it missed measured formation enthalpies by 0.06 eV per atom and volumes by 1.7% on average. Its competing phases and elements may have used any of our builds. Put on one zero, their energies agreed within 0.13 meV per atom in nine of ten, but about one magnetic run in fifty ended in another state."}}, "run_times": {"relaxation_and_ground_state": ["The learned potential PET-OMat, first guess at the structure, which DFT may not use (12 atoms): 6 s on 4 vCPUs (Intel Xeon).", "Our DFT code, r²SCAN+rVV10 single point (12 atoms, 40 k-points, spin-polarised): 19 s on 4 vCPUs (Intel Xeon).", "Our DFT code, r²SCAN+rVV10 single point (12 atoms, 135 k-points): 11 s on 16 vCPUs (Intel Xeon).", "Our DFT code, r²SCAN+rVV10 relaxation (12 atoms, 40 k-points, 5 steps): 6 s on 16 vCPUs (Intel Xeon).", "Our DFT code, r²SCAN+rVV10 single point with band energies, 2 runs (12 atoms, 36 k-points): 8 s (bands at 34 k-points) and 13 s (bands at 79 k-points) on 16 vCPUs (Intel Xeon).", "Our DFT code, r²SCAN+rVV10 single point with band energies (12 atoms, 36 k-points, bands at 8 k-points): 15 s on 4 vCPUs (Intel Xeon).", "Together these used 13 vCPU-minutes."]}}